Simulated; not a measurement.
{"formula": "Sr3Mg2Au4", "space_group": "C2/m", "property": "Mössbauer parameters", "of": {"nucleus": "197Au"}, "method": {"name": "r²SCAN", "program": "dft", "known_error": "Those of linear gold(I) were 11 to 38% too small, and those of square-planar gold(III) up to 1.9 mm/s off, most of all where the measured one is near zero."}, "notes": ["Spin–orbit coupling is left out, which can move the gradients at and beside Au. In our tests it moved some heavy elements' by next to nothing, and Bi's in Bi₂Se₃ by over half.", "The line was fitted to shifts from −1.47 to +2.45 mm/s, so one outside that range may be further off."], "values": {"sites": {"Au1": {"isomer_shift_mm_per_s": null, "quadrupole_splitting_mm_per_s": -1.45, "Vzz_1e21_V_per_m2": -12.8, "asymmetry": 0.64, "Vzz_axis": "towards a neighbouring Au"}, "Au2": {"isomer_shift_mm_per_s": null, "quadrupole_splitting_mm_per_s": 2.32, "Vzz_1e21_V_per_m2": 20.6, "asymmetry": 0.64, "Vzz_axis": "at 72° to its shortest bond (to Mg)"}}}, "structure": {"cell": {"a": 12.34, "b": 4.52, "c": 9.294, "beta": 113.9}, "sites": [["Sr", "2a", 0, 0, 0], ["Sr", "4i", 0.3745, 0, 0.2963], ["Mg", "4i", 0.3203, 0, 0.6482], ["Au", "4i", 0.086, 0, 0.4234], ["Au", "4i", 0.286, 0, 0.9253]], "relaxed_in": "r²SCAN", "starting_structure": "a calculated one from the Alexandria database"}, "ground_state": {"method": "r²SCAN", "program": "dft", "energy_above_hull_meV_per_atom": 34, "magnetic_order": "none"}, "notes_on_the_results": {"notes": ["The parameters are for atoms at rest. Velocities are for the γ ray of 77.3 keV. The splitting has the sign of eQVzz, for the ground level's tabulated quadrupole moment Q of +547 mb (Stone, IAEA, INDC(NDS)-0833, 2021). A site's number counts its element's sites in the structure's order.", "At Au1 the isomer shift comes out as +6.05 mm/s.", "At Au2 the isomer shift comes out as +6.59 mm/s.", "By Löwdin's projections in the DFT code, Au1's d orbitals hold 9.76 electrons, and dxy + dx²−y² − (dxz + dyz)/2 − dz² is 0.00, with z along the axis of Vzz; Au2's d orbitals hold 9.74 electrons, and dxy + dx²−y² − (dxz + dyz)/2 − dz² is 0.00, with z along the axis of Vzz. These counts move charge from anions to cations, so they compare only between sites with like neighbours, and to about 0.03 electron. A positive imbalance makes Vzz more positive, but uneven p orbitals, which aren't counted, often outweigh it.", "The isomer shift is against a source in Pt, from the density at the nucleus by a straight line that is fitted to the measured shifts of 12 sites. It misses those by nearly a fifth of their range, so the shift isn't given as a value."]}, "run_times": {"this_property": ["r²SCAN single point with electric field gradients (9 atoms, 1,728 k-points): 1.9 min on 16 vCPUs (Intel Xeon).", "r²SCAN single point with electric field gradients on a coarser k-mesh as a check (9 atoms, 864 k-points): 3.0 min on 4 vCPUs (Intel Xeon).", "r²SCAN single point (9 atoms, 432 k-points): 19 s on 16 vCPUs (AMD EPYC).", "Together these used 47 vCPU-minutes."]}}